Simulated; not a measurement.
{"material": "amorphous P₀.₅Ti₀.₅O₁.₉₃N₀.₂₁ on GaN", "family": "amorphous insulators on GaN and silicon carbide", "design": {"channel": "GaN", "host": "Ti", "guest": "P", "share": 0.5, "nitrogen": 0.1}, "what": "one periodic stack of amorphous P₀.₅Ti₀.₅O₁.₉₃N₀.₂₁ and GaN(0001), with two interfaces", "formula": "Ga120Ti18H18N128O78P18", "method": "Quenched from the melt with the learned potential PET-MAD, and partly relaxed in r²SCAN with the channel's inner planes held. The barriers use this stack's line-up, HSE06 edges for the channel, and dielectric-dependent PBE0 edges for the vibrating glass. The channel is two mirrored halves, whose backs are capped with hydrogen and face each other across a gap.", "check_against_measurements": {"summary": "Barriers for holes were compared with 18 photoemission values from three groups, mostly of simple oxides on GaN. A change of insulator within one group's values was 0.63 eV off, against 1.03 eV for predicting no change, but among the metal oxides alone it was hardly better than predicting no change. Barriers for electrons failed the same check (1.6 eV off, no better than no change), and oxynitrides, the interface's own dipole and the other properties are unchecked.", "properties": {"barrier for holes": {"bar": "missed, with an error in a change of 0.63 eV, where 0.5 was allowed and predicting no change gives 1.03", "least_change_taken_as_resolved": "0.65 eV"}}, "failed": {"barrier for electrons": "an error in a change of 1.63 eV, against a bar of 0.50 and 1.60 for predicting no change"}}, "known_limit": "Against 12 measured cases on GaN and SiC, ten of this method's conduction edges were within about 0.8 eV, as often high as low. MgO's was about 3 eV too low, and that of an oxide of Al and Ti 1.5 eV too high. So a change in the barrier for electrons between insulators was no better than predicting none.", "caveats": ["By our own rule, a cell is partly crystallised if its cations' strongest Bragg peak is over half a perfect crystal's. Glassy ones have 0.15 to 0.4 of it, and some lie between.", "The hybrid's gaps of these glasses can miss those of real films by about 2 eV either way. Silica's is 9.9 eV against a measured 8.9 (Afanas'ev and Stesmans, 2000), and MgO's barriers on GaN are 2.3 eV for holes and 0.1 for electrons, against a measured 1.2 and 2.8 (Supardan and colleagues, 2019)."], "against_photoemission": "This very pair wasn't compared. In the check's TiO₂ on GaN, the insulator's conduction edge over the channel's valence edge is 0.53 eV above one group's measured value, and the barrier for holes is 0.34 eV above one group's measured value. Nitrogen moves the valence edge, and this design may miss by another amount.", "quench_ps": 14.1, "partly_crystallised": false, "strongest_bragg_peak_of_the_cations": 0.249, "barriers_ev": {"electrons": 1.53, "holes": 0.859}, "r2scan_gap_at_one_k_point_ev": 1.898, "largest_force_left_ev_angstrom": 0.146, "structure_from_learned_potential": {"lattice_angstrom": [[9.567, 5.524, 0.0], [-9.567, 5.524, 0.0], [0.0, 0.0, 47.824]], "sites_fractional": [["Ga", 0.998, 0.5002, 0.5849], ["Ga", 0.1652, 0.8308, 0.5864], ["Ga", 0.0028, 0.9991, 0.5848], ["Ga", 0.1657, 0.3292, 0.5875], ["Ga", 0.3309, 0.6642, 0.5863], ["Ga", 0.3323, 0.167, 0.5852], ["Ga", 0.5014, 0.5024, 0.5883], ["Ga", 0.6627, 0.831, 0.5856], ["Ga", 0.4974, 0.9958, 0.5875], ["Ga", 0.6665, 0.3346, 0.5866], ["Ga", 0.8331, 0.6637, 0.5846], ["Ga", 0.8344, 0.1684, 0.5866], ["N", 0.1644, 0.6643, 0.5722], ["N", 0.3329, 0.0011, 0.5734], ["N", 0.1669, 0.1668, 0.5718], ["N", 0.3325, 0.4964, 0.5744], ["N", 0.498, 0.8315, 0.5722], ["N", 0.4989, 0.3342, 0.5737], ["N", 0.6662, 0.6651, 0.573], ["N", 0.8335, 0.9997, 0.5743], ["N", 0.6647, 0.1651, 0.5744], ["N", 0.8306, 0.4967, 0.5711], ["N", 0.9994, 0.8315, 0.5728], ["N", 0.0024, 0.3336, 0.5736], ["Ga", 0.1665, 0.6664, 0.5321], ["Ga", 0.3335, 0.0001, 0.5326], ["Ga", 0.1672, 0.1673, 0.5317], ["Ga", 0.3333, 0.4994, 0.533], ["Ga", 0.4993, 0.8332, 0.5322], ["Ga", 0.5002, 0.334, 0.5327], ["Ga", 0.6662, 0.6659, 0.5323], ["Ga", 0.8332, 0.0, 0.5326], ["Ga", 0.666, 0.1663, 0.5329], ["Ga", 0.8329, 0.4993, 0.5314], ["Ga", 0.0004, 0.8329, 0.5321], ["Ga", 0.0009, 0.3336, 0.5326], ["N", 0.0, 0.5, 0.519], ["N", 0.1667, 0.8333, 0.519], ["N", 0.0, 0.0, 0.519], ["N", 0.1667, 0.3333, 0.519], ["N", 0.3333, 0.6667, 0.519], ["N", 0.3333, 0.1667, 0.519], ["N", 0.5, 0.5, 0.519], ["N", 0.6667, 0.8333, 0.519], ["N", 0.5, 0.0, 0.519], ["N", 0.6667, 0.3333, 0.519], ["N", 0.8333, 0.6667, 0.519], ["N", 0.8333, 0.1667, 0.519], ["Ga", 0.0, 0.5, 0.4781], ["Ga", 0.1667, 0.8333, 0.4781], ["Ga", 0.0, 0.0, 0.4781], ["Ga", 0.1667, 0.3333, 0.4781], ["Ga", 0.3333, 0.6667, 0.4781], ["Ga", 0.3333, 0.1667, 0.4781], ["Ga", 0.5, 0.5, 0.4781], ["Ga", 0.6667, 0.8333, 0.4781], ["Ga", 0.5, 0.0, 0.4781], ["Ga", 0.6667, 0.3333, 0.4781], ["Ga", 0.8333, 0.6667, 0.4781], ["Ga", 0.8333, 0.1667, 0.4781], ["N", 0.1667, 0.6667, 0.4647], ["N", 0.3333, 1.0, 0.4647], ["N", 0.1667, 0.1667, 0.4647], ["N", 0.3333, 0.5, 0.4647], ["N", 0.5, 0.8333, 0.4647], ["N", 0.5, 0.3333, 0.4647], ["N", 0.6667, 0.6667, 0.4647], ["N", 0.8333, 1.0, 0.4647], ["N", 0.6667, 0.1667, 0.4647], ["N", 0.8333, 0.5, 0.4647], ["N", 0.0, 0.8333, 0.4647], ["N", 1.0, 0.3333, 0.4647], ["Ga", 0.1667, 0.6667, 0.4238], ["Ga", 0.3333, 1.0, 0.4238], ["Ga", 0.1667, 0.1667, 0.4238], ["Ga", 0.3333, 0.5, 0.4238], ["Ga", 0.5, 0.8333, 0.4238], ["Ga", 0.5, 0.3333, 0.4238], ["Ga", 0.6667, 0.6667, 0.4238], ["Ga", 0.8333, 1.0, 0.4238], ["Ga", 0.6667, 0.1667, 0.4238], ["Ga", 0.8333, 0.5, 0.4238], ["Ga", 0.0, 0.8333, 0.4238], ["Ga", 1.0, 0.3333, 0.4238], ["N", 0.0, 0.5, 0.4104], ["N", 0.1667, 0.8333, 0.4104], ["N", 0.0, 0.0, 0.4104], ["N", 0.1667, 0.3333, 0.4104], ["N", 0.3333, 0.6667, 0.4104], ["N", 0.3333, 0.1667, 0.4104], ["N", 0.5, 0.5, 0.4104], ["N", 0.6667, 0.8333, 0.4104], ["N", 0.5, 0.0, 0.4104], ["N", 0.6667, 0.3333, 0.4104], ["N", 0.8333, 0.6667, 0.4104], ["N", 0.8333, 0.1667, 0.4104], ["Ga", 0.0, 0.5, 0.3695], ["Ga", 0.1667, 0.8333, 0.3695], ["Ga", 0.0, 0.0, 0.3695], ["Ga", 0.1667, 0.3333, 0.3695], ["Ga", 0.3333, 0.6667, 0.3695], ["Ga", 0.3333, 0.1667, 0.3695], ["Ga", 0.5, 0.5, 0.3695], ["Ga", 0.6667, 0.8333, 0.3695], ["Ga", 0.5, 0.0, 0.3695], ["Ga", 0.6667, 0.3333, 0.3695], ["Ga", 0.8333, 0.6667, 0.3695], ["Ga", 0.8333, 0.1667, 0.3695], ["N", 0.1667, 0.6667, 0.3561], ["N", 0.3333, 1.0, 0.3561], ["N", 0.1667, 0.1667, 0.3561], ["N", 0.3333, 0.5, 0.3561], ["N", 0.5, 0.8333, 0.3561], ["N", 0.5, 0.3333, 0.3561], ["N", 0.6667, 0.6667, 0.3561], ["N", 0.8333, 1.0, 0.3561], ["N", 0.6667, 0.1667, 0.3561], ["N", 0.8333, 0.5, 0.3561], ["N", 0.0, 0.8333, 0.3561], ["N", 1.0, 0.3333, 0.3561], ["H", 0.3333, 1.0, 0.3347], ["H", 0.1667, 0.1667, 0.3347], ["H", 0.3333, 0.5, 0.3347], ["H", 0.5, 0.8333, 0.3347], ["H", 0.6667, 0.6667, 0.3347], ["H", 0.6667, 0.1667, 0.3347], ["H", 0.8333, 0.5, 0.3347], ["H", 0.0, 0.8333, 0.3347], ["H", 1.0, 0.3333, 0.3347], ["Ga", 0.9888, 0.5078, 0.0015], ["Ga", 0.1704, 0.8397, 0.0024], ["Ga", 0.9868, 0.986, 0.0015], ["Ga", 0.164, 0.3299, 0.9987], ["Ga", 0.3307, 0.6649, 0.0022], ["Ga", 0.3299, 0.1692, 0.9997], ["Ga", 0.4995, 0.4978, 0.0016], ["Ga", 0.6686, 0.8335, 0.0001], ["Ga", 0.4976, 0.0036, 0.0015], ["Ga", 0.6594, 0.338, 0.9993], ["Ga", 0.8425, 0.6745, 0.9991], ["Ga", 0.8352, 0.1671, 0.9985], ["N", 0.1647, 0.6665, 0.013], ["N", 0.3331, 0.0052, 0.0146], ["N", 0.1546, 0.1591, 0.0127], ["N", 0.3295, 0.4967, 0.0136], ["N", 0.4982, 0.8349, 0.0133], ["N", 0.4938, 0.3322, 0.0152], ["N", 0.6696, 0.6668, 0.0127], ["N", 0.8278, 0.0013, 0.0141], ["N", 0.6692, 0.1716, 0.0114], ["N", 0.8232, 0.498, 0.015], ["N", 0.0039, 0.832, 0.0159], ["N", 0.9991, 0.3402, 0.0107], ["Ga", 0.1663, 0.6666, 0.0547], ["Ga", 0.3333, 0.0013, 0.0549], ["Ga", 0.1654, 0.1654, 0.0538], ["Ga", 0.3327, 0.4987, 0.0545], ["Ga", 0.5005, 0.8341, 0.0544], ["Ga", 0.4995, 0.333, 0.0549], ["Ga", 0.6679, 0.6667, 0.054], ["Ga", 0.8326, 0.0003, 0.0546], ["Ga", 0.6679, 0.1684, 0.0535], ["Ga", 0.8313, 0.4996, 0.0549], ["Ga", 0.9999, 0.8327, 0.0555], ["Ga", 0.0001, 0.334, 0.0534], ["N", 0.0, 0.5, 0.0677], ["N", 0.1667, 0.8333, 0.0677], ["N", 0.0, 0.0, 0.0677], ["N", 0.1667, 0.3333, 0.0677], ["N", 0.3333, 0.6667, 0.0677], ["N", 0.3333, 0.1667, 0.0677], ["N", 0.5, 0.5, 0.0677], ["N", 0.6667, 0.8333, 0.0677], ["N", 0.5, 0.0, 0.0677], ["N", 0.6667, 0.3333, 0.0677], ["N", 0.8333, 0.6667, 0.0677], ["N", 0.8333, 0.1667, 0.0677], ["Ga", 0.0, 0.5, 0.1086], ["Ga", 0.1667, 0.8333, 0.1086], ["Ga", 0.0, 0.0, 0.1086], ["Ga", 0.1667, 0.3333, 0.1086], ["Ga", 0.3333, 0.6667, 0.1086], ["Ga", 0.3333, 0.1667, 0.1086], ["Ga", 0.5, 0.5, 0.1086], ["Ga", 0.6667, 0.8333, 0.1086], ["Ga", 0.5, 0.0, 0.1086], ["Ga", 0.6667, 0.3333, 0.1086], ["Ga", 0.8333, 0.6667, 0.1086], ["Ga", 0.8333, 0.1667, 0.1086], ["N", 0.1667, 0.6667, 0.122], ["N", 0.3333, 1.0, 0.122], ["N", 0.1667, 0.1667, 0.122], ["N", 0.3333, 0.5, 0.122], ["N", 0.5, 0.8333, 0.122], ["N", 0.5, 0.3333, 0.122], ["N", 0.6667, 0.6667, 0.122], ["N", 0.8333, 1.0, 0.122], ["N", 0.6667, 0.1667, 0.122], ["N", 0.8333, 0.5, 0.122], ["N", 0.0, 0.8333, 0.122], ["N", 1.0, 0.3333, 0.122], ["Ga", 0.1667, 0.6667, 0.1629], ["Ga", 0.3333, 1.0, 0.1629], ["Ga", 0.1667, 0.1667, 0.1629], ["Ga", 0.3333, 0.5, 0.1629], ["Ga", 0.5, 0.8333, 0.1629], ["Ga", 0.5, 0.3333, 0.1629], ["Ga", 0.6667, 0.6667, 0.1629], ["Ga", 0.8333, 1.0, 0.1629], ["Ga", 0.6667, 0.1667, 0.1629], ["Ga", 0.8333, 0.5, 0.1629], ["Ga", 0.0, 0.8333, 0.1629], ["Ga", 1.0, 0.3333, 0.1629], ["N", 0.0, 0.5, 0.1763], ["N", 0.1667, 0.8333, 0.1763], ["N", 0.0, 0.0, 0.1763], ["N", 0.1667, 0.3333, 0.1763], ["N", 0.3333, 0.6667, 0.1763], ["N", 0.3333, 0.1667, 0.1763], ["N", 0.5, 0.5, 0.1763], ["N", 0.6667, 0.8333, 0.1763], ["N", 0.5, 0.0, 0.1763], ["N", 0.6667, 0.3333, 0.1763], ["N", 0.8333, 0.6667, 0.1763], ["N", 0.8333, 0.1667, 0.1763], ["Ga", 0.0, 0.5, 0.2172], ["Ga", 0.1667, 0.8333, 0.2172], ["Ga", 0.0, 0.0, 0.2172], ["Ga", 0.1667, 0.3333, 0.2172], ["Ga", 0.3333, 0.6667, 0.2172], ["Ga", 0.3333, 0.1667, 0.2172], ["Ga", 0.5, 0.5, 0.2172], ["Ga", 0.6667, 0.8333, 0.2172], ["Ga", 0.5, 0.0, 0.2172], ["Ga", 0.6667, 0.3333, 0.2172], ["Ga", 0.8333, 0.6667, 0.2172], ["Ga", 0.8333, 0.1667, 0.2172], ["N", 0.1667, 0.6667, 0.2306], ["N", 0.3333, 1.0, 0.2306], ["N", 0.1667, 0.1667, 0.2306], ["N", 0.3333, 0.5, 0.2306], ["N", 0.5, 0.8333, 0.2306], ["N", 0.5, 0.3333, 0.2306], ["N", 0.6667, 0.6667, 0.2306], ["N", 0.8333, 1.0, 0.2306], ["N", 0.6667, 0.1667, 0.2306], ["N", 0.8333, 0.5, 0.2306], ["N", 0.0, 0.8333, 0.2306], ["N", 1.0, 0.3333, 0.2306], ["H", 0.3333, 1.0, 0.2519], ["H", 0.1667, 0.1667, 0.2519], ["H", 0.3333, 0.5, 0.2519], ["H", 0.5, 0.8333, 0.2519], ["H", 0.6667, 0.6667, 0.2519], ["H", 0.6667, 0.1667, 0.2519], ["H", 0.8333, 0.5, 0.2519], ["H", 0.0, 0.8333, 0.2519], ["H", 1.0, 0.3333, 0.2519], ["O", 0.211, 0.7358, 0.796], ["N", 0.3406, 0.2187, 0.9624], ["O", 0.0486, 0.8157, 0.674], ["O", 0.8526, 0.1999, 0.6243], ["O", 0.7622, 0.5995, 0.8384], ["N", 0.5954, 0.6975, 0.8214], ["Ti", 0.519, 0.0769, 0.7987], ["P", 0.8347, 0.5094, 0.6345], ["O", 0.611, 0.0762, 0.8305], ["O", 0.3205, 0.936, 0.8598], ["O", 0.7992, 0.4242, 0.7765], ["O", 0.4729, 0.9611, 0.6249], ["O", 0.0995, 0.6258, 0.9341], ["O", 0.7896, 0.0146, 0.8073], ["Ti", 0.5222, 0.3546, 0.6471], ["O", 0.7776, 0.7748, 0.6655], ["Ti", 0.3244, 0.8122, 0.6398], ["Ti", 0.9031, 0.4361, 0.6974], ["O", 0.0576, 0.015, 0.6222], ["N", 0.3149, 0.2984, 0.9164], ["O", 0.8406, 0.5113, 0.6659], ["O", 0.0449, 0.8356, 0.7729], ["O", 0.3238, 0.197, 0.6258], ["P", 0.4423, 0.6396, 0.8352], ["Ti", 0.5038, 0.336, 0.9361], ["O", 0.8275, 0.984, 0.7569], ["O", 0.6568, 0.0725, 0.9343], ["Ti", 0.6642, 0.9494, 0.839], ["P", 0.4992, 0.9006, 0.7601], ["O", 0.5722, 0.0653, 0.7605], ["O", 0.9292, 0.9308, 0.7091], ["O", 0.0814, 0.5816, 0.7543], ["O", 0.4952, 0.1856, 0.6658], ["Ti", 0.6004, 0.6894, 0.651], ["O", 0.2826, 0.8212, 0.6797], ["O", 0.6305, 0.3812, 0.964], ["Ti", 0.9534, 0.4012, 0.7665], ["O", 0.6103, 0.8031, 0.9621], ["O", 0.3147, 0.6601, 0.6241], ["P", 0.5074, 0.0548, 0.9345], ["O", 0.5147, 0.182, 0.9209], ["O", 0.864, 0.1303, 0.9608], ["N", 0.8044, 0.9001, 0.9105], ["O", 0.0542, 0.8765, 0.8247], ["O", 0.5627, 0.481, 0.9097], ["O", 0.6956, 0.9311, 0.6981], ["O", 0.8873, 0.0651, 0.6618], ["P", 0.6494, 0.4003, 0.7765], ["O", 0.6437, 0.5278, 0.7908], ["O", 0.9544, 0.2237, 0.7785], ["O", 0.009, 0.0278, 0.792], ["O", 0.1681, 0.3155, 0.9599], ["Ti", 0.2552, 0.6175, 0.9201], ["O", 0.6933, 0.29, 0.6995], ["P", 0.4896, 0.6661, 0.9521], ["O", 0.8409, 0.5422, 0.7184], ["Ti", 0.2153, 0.8561, 0.8291], ["Ti", 0.4036, 0.4719, 0.898], ["O", 0.151, 0.2777, 0.6259], ["O", 0.0524, 0.4739, 0.803], ["O", 0.5112, 0.5084, 0.6279], ["Ti", 0.1588, 0.7618, 0.7569], ["O", 0.4236, 0.5443, 0.8608], ["O", 0.1342, 0.8122, 0.7211], ["O", 0.9809, 0.7684, 0.9266], ["Ti", 0.933, 0.91, 0.9345], ["O", 0.6383, 0.8032, 0.6232], ["O", 0.0732, 0.6038, 0.6916], ["O", 0.2912, 0.7064, 0.8879], ["O", 0.4847, 0.7257, 0.6741], ["N", 0.3071, 0.573, 0.8165], ["N", 0.6786, 0.3793, 0.6257], ["O", 0.5925, 0.3962, 0.7472], ["O", 0.572, 0.4613, 0.6784], ["O", 0.4656, 0.6569, 0.9203], ["O", 0.4637, 0.0329, 0.9649], ["O", 0.8246, 0.7766, 0.7982], ["P", 0.169, 0.1549, 0.6363], ["O", 0.9253, 0.3547, 0.7308], ["P", 0.8898, 0.0686, 0.7832], ["O", 0.4979, 0.8803, 0.792], ["O", 0.0931, 0.0837, 0.9378], ["P", 0.7014, 0.6416, 0.8161], ["P", 0.8197, 0.1884, 0.9355], ["O", 0.1661, 0.8411, 0.9634], ["Ti", 0.6712, 0.5088, 0.7139], ["N", 0.5515, 0.8229, 0.7397], ["P", 0.9853, 0.8762, 0.7971], ["P", 0.7817, 0.9991, 0.8902], ["Ti", 0.4248, 0.8771, 0.8788], ["P", 0.2246, 0.2295, 0.944], ["O", 0.5161, 0.03, 0.7006], ["O", 0.1505, 0.1197, 0.667], ["O", 0.8452, 0.6457, 0.623], ["Ti", 0.9515, 0.9267, 0.6733], ["O", 0.9396, 0.6193, 0.9703], ["O", 0.3474, 0.6565, 0.9619], ["O", 0.3371, 0.999, 0.806], ["O", 0.4138, 0.9235, 0.9179], ["O", 0.2177, 0.4596, 0.9079], ["O", 0.5584, 0.268, 0.7931], ["O", 0.1855, 0.8212, 0.6237], ["P", 0.1809, 0.6011, 0.8145], ["Ti", 0.5113, 0.855, 0.7016], ["O", 0.9546, 0.4921, 0.6226], ["O", 0.151, 0.6647, 0.8411], ["P", 0.1305, 0.7638, 0.6908], ["O", 0.8814, 0.8599, 0.9716], ["N", 0.6278, 0.9639, 0.8806], ["Ti", 0.7493, 0.8608, 0.7262], ["O", 0.3481, 0.8511, 0.7488], ["O", 0.8517, 0.3327, 0.9393], ["O", 0.8649, 0.1546, 0.9063], ["O", 0.6864, 0.1204, 0.6627], ["O", 0.4959, 0.5386, 0.9628], ["P", 0.8477, 0.1738, 0.6555], ["O", 0.4684, 0.789, 0.8461], ["P", 0.5972, 0.1603, 0.6827], ["O", 0.6858, 0.6714, 0.7245], ["O", 0.9266, 0.3083, 0.6726], ["O", 0.8441, 0.0162, 0.8604], ["P", 0.0479, 0.7159, 0.9476]]}, "structure_after_r2scan": {"lattice_angstrom": [[9.567, 5.524, 0.0], [-9.567, 5.524, 0.0], [0.0, 0.0, 47.824]], "sites_fractional": [["Ga", 0.9998, 0.5011, 0.5848], ["Ga", 0.1672, 0.8325, 0.5862], ["Ga", 0.0051, 0.0009, 0.5852], ["Ga", 0.1674, 0.3305, 0.5874], ["Ga", 0.3328, 0.6666, 0.5868], ["Ga", 0.3349, 0.1684, 0.5853], ["Ga", 0.5026, 0.5034, 0.5886], ["Ga", 0.6641, 0.831, 0.5865], ["Ga", 0.4994, 0.9976, 0.5873], ["Ga", 0.6691, 0.3368, 0.5869], ["Ga", 0.835, 0.6653, 0.5849], ["Ga", 0.8358, 0.1691, 0.5866], ["N", 0.1664, 0.6657, 0.5723], ["N", 0.3347, 0.0027, 0.5731], ["N", 0.1694, 0.1683, 0.5719], ["N", 0.334, 0.4984, 0.5747], ["N", 0.5004, 0.8328, 0.5726], ["N", 0.5013, 0.3359, 0.5739], ["N", 0.6677, 0.6658, 0.5732], ["N", 0.835, 0.0002, 0.5746], ["N", 0.6672, 0.1673, 0.5744], ["N", 0.8327, 0.4987, 0.5712], ["N", 0.0008, 0.8331, 0.5728], ["N", 0.0039, 0.3344, 0.5735], ["Ga", 0.1669, 0.6666, 0.5322], ["Ga", 0.3338, 0.0004, 0.5325], ["Ga", 0.1674, 0.1675, 0.5318], ["Ga", 0.3335, 0.4998, 0.5333], ["Ga", 0.4998, 0.8333, 0.5324], ["Ga", 0.5005, 0.3343, 0.5328], ["Ga", 0.6663, 0.6661, 0.5325], ["Ga", 0.8332, 0.9998, 0.5329], ["Ga", 0.6663, 0.1667, 0.533], ["Ga", 0.833, 0.4996, 0.5315], ["Ga", 0.0004, 0.8331, 0.5322], ["Ga", 0.0012, 0.3338, 0.5326], ["N", 0.0, 0.5, 0.519], ["N", 0.1667, 0.8333, 0.519], ["N", 0.0, 0.0, 0.519], ["N", 0.1667, 0.3333, 0.519], ["N", 0.3333, 0.6667, 0.519], ["N", 0.3333, 0.1667, 0.519], ["N", 0.5, 0.5, 0.519], ["N", 0.6667, 0.8333, 0.519], ["N", 0.5, 0.0, 0.519], ["N", 0.6667, 0.3333, 0.519], ["N", 0.8333, 0.6667, 0.519], ["N", 0.8333, 0.1667, 0.519], ["Ga", 0.0, 0.5, 0.4781], ["Ga", 0.1667, 0.8333, 0.4781], ["Ga", 0.0, 0.0, 0.4781], ["Ga", 0.1667, 0.3333, 0.4781], ["Ga", 0.3333, 0.6667, 0.4781], ["Ga", 0.3333, 0.1667, 0.4781], ["Ga", 0.5, 0.5, 0.4781], ["Ga", 0.6667, 0.8333, 0.4781], ["Ga", 0.5, 0.0, 0.4781], ["Ga", 0.6667, 0.3333, 0.4781], ["Ga", 0.8333, 0.6667, 0.4781], ["Ga", 0.8333, 0.1667, 0.4781], ["N", 0.1667, 0.6667, 0.4647], ["N", 0.3333, 1.0, 0.4647], ["N", 0.1667, 0.1667, 0.4647], ["N", 0.3333, 0.5, 0.4647], ["N", 0.5, 0.8333, 0.4647], ["N", 0.5, 0.3333, 0.4647], ["N", 0.6667, 0.6667, 0.4647], ["N", 0.8333, 1.0, 0.4647], ["N", 0.6667, 0.1667, 0.4647], ["N", 0.8333, 0.5, 0.4647], ["N", 0.0, 0.8333, 0.4647], ["N", 1.0, 0.3333, 0.4647], ["Ga", 0.1667, 0.6667, 0.4238], ["Ga", 0.3333, 1.0, 0.4238], ["Ga", 0.1667, 0.1667, 0.4238], ["Ga", 0.3333, 0.5, 0.4238], ["Ga", 0.5, 0.8333, 0.4238], ["Ga", 0.5, 0.3333, 0.4238], ["Ga", 0.6667, 0.6667, 0.4238], ["Ga", 0.8333, 1.0, 0.4238], ["Ga", 0.6667, 0.1667, 0.4238], ["Ga", 0.8333, 0.5, 0.4238], ["Ga", 0.0, 0.8333, 0.4238], ["Ga", 1.0, 0.3333, 0.4238], ["N", 0.0, 0.5, 0.4104], ["N", 0.1667, 0.8333, 0.4104], ["N", 0.0, 0.0, 0.4104], ["N", 0.1667, 0.3333, 0.4104], ["N", 0.3333, 0.6667, 0.4104], ["N", 0.3333, 0.1667, 0.4104], ["N", 0.5, 0.5, 0.4104], ["N", 0.6667, 0.8333, 0.4104], ["N", 0.5, 0.0, 0.4104], ["N", 0.6667, 0.3333, 0.4104], ["N", 0.8333, 0.6667, 0.4104], ["N", 0.8333, 0.1667, 0.4104], ["Ga", 0.0, 0.5, 0.3695], ["Ga", 0.1667, 0.8333, 0.3695], ["Ga", 0.0, 0.0, 0.3695], ["Ga", 0.1667, 0.3333, 0.3695], ["Ga", 0.3333, 0.6667, 0.3695], ["Ga", 0.3333, 0.1667, 0.3695], ["Ga", 0.5, 0.5, 0.3695], ["Ga", 0.6667, 0.8333, 0.3695], ["Ga", 0.5, 0.0, 0.3695], ["Ga", 0.6667, 0.3333, 0.3695], ["Ga", 0.8333, 0.6667, 0.3695], ["Ga", 0.8333, 0.1667, 0.3695], ["N", 0.1667, 0.6667, 0.3561], ["N", 0.3333, 1.0, 0.3561], ["N", 0.1667, 0.1667, 0.3561], ["N", 0.3333, 0.5, 0.3561], ["N", 0.5, 0.8333, 0.3561], ["N", 0.5, 0.3333, 0.3561], ["N", 0.6667, 0.6667, 0.3561], ["N", 0.8333, 1.0, 0.3561], ["N", 0.6667, 0.1667, 0.3561], ["N", 0.8333, 0.5, 0.3561], ["N", 0.0, 0.8333, 0.3561], ["N", 1.0, 0.3333, 0.3561], ["H", 0.3333, 1.0, 0.3347], ["H", 0.1667, 0.1667, 0.3347], ["H", 0.3333, 0.5, 0.3347], ["H", 0.5, 0.8333, 0.3347], ["H", 0.6667, 0.6667, 0.3347], ["H", 0.6667, 0.1667, 0.3347], ["H", 0.8333, 0.5, 0.3347], ["H", 0.0, 0.8333, 0.3347], ["H", 1.0, 0.3333, 0.3347], ["Ga", 0.9878, 0.5036, 0.999], ["Ga", 0.1712, 0.8384, 0.0015], ["Ga", 0.9876, 0.985, 0.0013], ["Ga", 0.1651, 0.3289, 0.9985], ["Ga", 0.3314, 0.6637, 0.0016], ["Ga", 0.3315, 0.1686, 0.9996], ["Ga", 0.5012, 0.4979, 0.0016], ["Ga", 0.6697, 0.8329, 0.0004], ["Ga", 0.4985, 0.002, 0.0016], ["Ga", 0.6608, 0.3358, 0.9989], ["Ga", 0.8448, 0.6743, 0.9987], ["Ga", 0.8373, 0.1654, 0.0001], ["N", 0.1645, 0.6642, 0.0121], ["N", 0.3338, 0.0039, 0.0144], ["N", 0.1559, 0.1585, 0.0127], ["N", 0.331, 0.4963, 0.0134], ["N", 0.4985, 0.8332, 0.0134], ["N", 0.4963, 0.3324, 0.015], ["N", 0.6717, 0.6667, 0.0128], ["N", 0.8288, 0.9984, 0.0148], ["N", 0.67, 0.1697, 0.0118], ["N", 0.8254, 0.4976, 0.0142], ["N", 0.0054, 0.8311, 0.0157], ["N", 0.0014, 0.3395, 0.0112], ["Ga", 0.1658, 0.6661, 0.054], ["Ga", 0.3329, 0.0011, 0.0547], ["Ga", 0.1653, 0.1653, 0.0537], ["Ga", 0.3328, 0.4987, 0.0543], ["Ga", 0.5003, 0.8338, 0.0544], ["Ga", 0.4998, 0.3331, 0.0547], ["Ga", 0.6683, 0.6667, 0.0539], ["Ga", 0.8327, 0.9997, 0.0549], ["Ga", 0.6677, 0.1682, 0.0536], ["Ga", 0.8318, 0.4997, 0.0543], ["Ga", 0.0002, 0.8326, 0.0553], ["Ga", 0.0009, 0.3349, 0.0533], ["N", 0.0, 0.5, 0.0677], ["N", 0.1667, 0.8333, 0.0677], ["N", 0.0, 0.0, 0.0677], ["N", 0.1667, 0.3333, 0.0677], ["N", 0.3333, 0.6667, 0.0677], ["N", 0.3333, 0.1667, 0.0677], ["N", 0.5, 0.5, 0.0677], ["N", 0.6667, 0.8333, 0.0677], ["N", 0.5, 0.0, 0.0677], ["N", 0.6667, 0.3333, 0.0677], ["N", 0.8333, 0.6667, 0.0677], ["N", 0.8333, 0.1667, 0.0677], ["Ga", 0.0, 0.5, 0.1086], ["Ga", 0.1667, 0.8333, 0.1086], ["Ga", 0.0, 0.0, 0.1086], ["Ga", 0.1667, 0.3333, 0.1086], ["Ga", 0.3333, 0.6667, 0.1086], ["Ga", 0.3333, 0.1667, 0.1086], ["Ga", 0.5, 0.5, 0.1086], ["Ga", 0.6667, 0.8333, 0.1086], ["Ga", 0.5, 0.0, 0.1086], ["Ga", 0.6667, 0.3333, 0.1086], ["Ga", 0.8333, 0.6667, 0.1086], ["Ga", 0.8333, 0.1667, 0.1086], ["N", 0.1667, 0.6667, 0.122], ["N", 0.3333, 1.0, 0.122], ["N", 0.1667, 0.1667, 0.122], ["N", 0.3333, 0.5, 0.122], ["N", 0.5, 0.8333, 0.122], ["N", 0.5, 0.3333, 0.122], ["N", 0.6667, 0.6667, 0.122], ["N", 0.8333, 1.0, 0.122], ["N", 0.6667, 0.1667, 0.122], ["N", 0.8333, 0.5, 0.122], ["N", 0.0, 0.8333, 0.122], ["N", 1.0, 0.3333, 0.122], ["Ga", 0.1667, 0.6667, 0.1629], ["Ga", 0.3333, 1.0, 0.1629], ["Ga", 0.1667, 0.1667, 0.1629], ["Ga", 0.3333, 0.5, 0.1629], ["Ga", 0.5, 0.8333, 0.1629], ["Ga", 0.5, 0.3333, 0.1629], ["Ga", 0.6667, 0.6667, 0.1629], ["Ga", 0.8333, 1.0, 0.1629], ["Ga", 0.6667, 0.1667, 0.1629], ["Ga", 0.8333, 0.5, 0.1629], ["Ga", 0.0, 0.8333, 0.1629], ["Ga", 1.0, 0.3333, 0.1629], ["N", 0.0, 0.5, 0.1763], ["N", 0.1667, 0.8333, 0.1763], ["N", 0.0, 0.0, 0.1763], ["N", 0.1667, 0.3333, 0.1763], ["N", 0.3333, 0.6667, 0.1763], ["N", 0.3333, 0.1667, 0.1763], ["N", 0.5, 0.5, 0.1763], ["N", 0.6667, 0.8333, 0.1763], ["N", 0.5, 0.0, 0.1763], ["N", 0.6667, 0.3333, 0.1763], ["N", 0.8333, 0.6667, 0.1763], ["N", 0.8333, 0.1667, 0.1763], ["Ga", 0.0, 0.5, 0.2172], ["Ga", 0.1667, 0.8333, 0.2172], ["Ga", 0.0, 0.0, 0.2172], ["Ga", 0.1667, 0.3333, 0.2172], ["Ga", 0.3333, 0.6667, 0.2172], ["Ga", 0.3333, 0.1667, 0.2172], ["Ga", 0.5, 0.5, 0.2172], ["Ga", 0.6667, 0.8333, 0.2172], ["Ga", 0.5, 0.0, 0.2172], ["Ga", 0.6667, 0.3333, 0.2172], ["Ga", 0.8333, 0.6667, 0.2172], ["Ga", 0.8333, 0.1667, 0.2172], ["N", 0.1667, 0.6667, 0.2306], ["N", 0.3333, 1.0, 0.2306], ["N", 0.1667, 0.1667, 0.2306], ["N", 0.3333, 0.5, 0.2306], ["N", 0.5, 0.8333, 0.2306], ["N", 0.5, 0.3333, 0.2306], ["N", 0.6667, 0.6667, 0.2306], ["N", 0.8333, 1.0, 0.2306], ["N", 0.6667, 0.1667, 0.2306], ["N", 0.8333, 0.5, 0.2306], ["N", 0.0, 0.8333, 0.2306], ["N", 1.0, 0.3333, 0.2306], ["H", 0.3333, 1.0, 0.2519], ["H", 0.1667, 0.1667, 0.2519], ["H", 0.3333, 0.5, 0.2519], ["H", 0.5, 0.8333, 0.2519], ["H", 0.6667, 0.6667, 0.2519], ["H", 0.6667, 0.1667, 0.2519], ["H", 0.8333, 0.5, 0.2519], ["H", 0.0, 0.8333, 0.2519], ["H", 1.0, 0.3333, 0.2519], ["O", 0.2338, 0.7507, 0.7973], ["N", 0.3445, 0.2193, 0.9624], ["O", 0.0604, 0.8261, 0.6752], ["O", 0.8607, 0.2049, 0.6241], ["O", 0.7789, 0.5943, 0.8382], ["N", 0.5917, 0.6575, 0.8166], ["Ti", 0.535, 0.0949, 0.7987], ["P", 0.8421, 0.5147, 0.6349], ["O", 0.6357, 0.1095, 0.8304], ["O", 0.3563, 0.945, 0.8591], ["O", 0.8134, 0.4054, 0.7732], ["O", 0.4775, 0.9711, 0.6248], ["O", 0.1111, 0.6382, 0.9318], ["O", 0.814, 0.0337, 0.8087], ["Ti", 0.5316, 0.3621, 0.6475], ["O", 0.7905, 0.7844, 0.6664], ["Ti", 0.3283, 0.8233, 0.6398], ["Ti", 0.9227, 0.445, 0.6978], ["O", 0.0643, 0.0202, 0.6224], ["N", 0.32, 0.3005, 0.9163], ["O", 0.8526, 0.5183, 0.6662], ["O", 0.0581, 0.8416, 0.7756], ["O", 0.3309, 0.1992, 0.6258], ["P", 0.471, 0.6478, 0.8356], ["Ti", 0.5051, 0.3254, 0.9354], ["O", 0.8485, 0.9911, 0.759], ["O", 0.6734, 0.0974, 0.9375], ["Ti", 0.7013, 0.9995, 0.8412], ["P", 0.5169, 0.9134, 0.7614], ["O", 0.5856, 0.078, 0.7607], ["O", 0.9449, 0.9439, 0.7102], ["O", 0.0984, 0.5977, 0.7549], ["O", 0.5102, 0.199, 0.6681], ["Ti", 0.6119, 0.69, 0.6526], ["O", 0.2944, 0.8338, 0.6799], ["O", 0.632, 0.366, 0.9628], ["Ti", 0.9817, 0.4111, 0.7659], ["O", 0.6167, 0.8059, 0.9623], ["O", 0.3225, 0.6722, 0.6246], ["P", 0.5144, 0.0497, 0.935], ["O", 0.5025, 0.1636, 0.9198], ["O", 0.8718, 0.1251, 0.9632], ["N", 0.8219, 0.9263, 0.9106], ["O", 0.0785, 0.8937, 0.8273], ["O", 0.5714, 0.4771, 0.9103], ["O", 0.7131, 0.9404, 0.6989], ["O", 0.8971, 0.073, 0.662], ["P", 0.6751, 0.4075, 0.7743], ["O", 0.7064, 0.5513, 0.7867], ["O", 0.983, 0.2352, 0.7786], ["O", 0.0313, 0.0403, 0.7942], ["O", 0.1739, 0.318, 0.9598], ["Ti", 0.2705, 0.6305, 0.9187], ["O", 0.7137, 0.2971, 0.7006], ["P", 0.497, 0.6681, 0.9522], ["O", 0.8582, 0.5517, 0.7187], ["Ti", 0.2368, 0.8688, 0.8299], ["Ti", 0.4171, 0.476, 0.8984], ["O", 0.1598, 0.2827, 0.6259], ["O", 0.0764, 0.4874, 0.803], ["O", 0.5139, 0.5077, 0.6279], ["Ti", 0.1768, 0.7765, 0.7582], ["O", 0.4485, 0.5567, 0.8622], ["O", 0.1525, 0.8275, 0.7221], ["O", 0.981, 0.769, 0.9255], ["Ti", 0.9409, 0.9152, 0.9343], ["O", 0.642, 0.7996, 0.624], ["O", 0.0889, 0.6168, 0.6922], ["O", 0.3195, 0.7096, 0.8852], ["O", 0.5017, 0.7291, 0.6764], ["N", 0.3285, 0.5962, 0.8201], ["N", 0.6852, 0.3833, 0.6262], ["O", 0.6118, 0.4032, 0.7457], ["O", 0.5894, 0.4806, 0.6772], ["O", 0.4803, 0.6607, 0.9204], ["O", 0.4621, 0.0235, 0.9648], ["O", 0.8442, 0.7937, 0.8028], ["P", 0.1767, 0.1596, 0.6364], ["O", 0.9615, 0.3703, 0.7297], ["P", 0.9151, 0.0811, 0.7844], ["O", 0.5196, 0.8984, 0.7932], ["O", 0.0998, 0.0864, 0.9377], ["P", 0.7215, 0.638, 0.8155], ["P", 0.837, 0.2019, 0.9404], ["O", 0.1661, 0.8452, 0.9625], ["Ti", 0.6907, 0.521, 0.7132], ["N", 0.5733, 0.8382, 0.7411], ["P", 0.004, 0.8873, 0.8], ["P", 0.8079, 0.0365, 0.8921], ["Ti", 0.4554, 0.8835, 0.8784], ["P", 0.2304, 0.2324, 0.9439], ["O", 0.531, 0.0373, 0.7012], ["O", 0.1605, 0.1275, 0.6671], ["O", 0.8483, 0.6491, 0.6233], ["Ti", 0.9632, 0.9365, 0.6744], ["O", 0.9449, 0.6199, 0.969], ["O", 0.3539, 0.6574, 0.9615], ["O", 0.3525, 0.0121, 0.8053], ["O", 0.4393, 0.9124, 0.9191], ["O", 0.2306, 0.4696, 0.9085], ["O", 0.5752, 0.2855, 0.7925], ["O", 0.1882, 0.8289, 0.6235], ["P", 0.1991, 0.6151, 0.816], ["Ti", 0.53, 0.8638, 0.7027], ["O", 0.9613, 0.4982, 0.6224], ["O", 0.1594, 0.6763, 0.8417], ["P", 0.1447, 0.7766, 0.6919], ["O", 0.8864, 0.8621, 0.971], ["N", 0.6566, 0.0073, 0.882], ["Ti", 0.7657, 0.8706, 0.7278], ["O", 0.3657, 0.8575, 0.7497], ["O", 0.8784, 0.3456, 0.949], ["O", 0.8866, 0.1856, 0.9105], ["O", 0.697, 0.1288, 0.6628], ["O", 0.5037, 0.5411, 0.963], ["P", 0.858, 0.1815, 0.6554], ["O", 0.5312, 0.8082, 0.8475], ["P", 0.6124, 0.1696, 0.6839], ["O", 0.7035, 0.6821, 0.7243], ["O", 0.9395, 0.3176, 0.6719], ["O", 0.8794, 0.069, 0.863], ["P", 0.0514, 0.7189, 0.9463]]}, "definitions": "The barrier for holes is the channel's valence edge less the insulator's, and that for electrons is the insulator's conduction edge less the channel's. By our own rule, the glass's valence edge passes over one filled level for every 20 anions, which in oxides usually puts it 0.2 to 0.7 eV under the highest, and with nitrogen can put it further. Its conduction edge passes over up to as many empty levels that are spread over fewer than ten atoms.", "run_times": ["r²SCAN and HSE06 on the channel's crystal (4 atoms): 11 s on 16 vCPUs (Intel Xeon).", "melt, quench and vibrations of the glass with PET-MAD, 6 runs (107 atoms): 1,979 to 2,459 s each on 4 vCPUs (AMD EPYC).", "r²SCAN relaxation of the glass in the DFT code, 6 runs (107 atoms): 301 to 857 s each on 16 vCPUs (Intel Xeon).", "levels of the glass in the DFT code, once with HSE06 and twice with dielectric-dependent PBE0, 6 runs (107 atoms): 351 to 871 s each on 16 vCPUs (Intel Xeon).", "melt and quench of the insulator on the channel with PET-MAD, 10 runs (290 atoms): 789 to 1,749 s each on 16 vCPUs (AMD EPYC, Intel Xeon).", "r²SCAN relaxation of the stack in the DFT code, 10 runs (380 atoms): 482 to 1,601 s each on 16 vCPUs (Intel Xeon)."]}